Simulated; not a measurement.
{"formula": "CaZnPF", "space_group": "P4/nmm", "property": "phonon spectrum", "method": {"name": "harmonic phonons by finite displacements in r²SCAN", "program": "The DFT code for the forces and phonopy 4.13 for the interpolation, with our own scripts for the force constants and sums", "known_error": "In our tests of r²SCAN on insulators without moments, the highest optical frequency at Γ, without any longitudinal shift, was typically 1.3% from the measured one (91 crystals) and the entropy at 298 K 1.2% (62), with nine in ten within about 6 and 4%, but one soft polar mode was 30% too low."}, "notes": ["The force constants are from frozen waves at 7 distinct wavevectors, on a superlattice that is at least 11 Å across.", "The LO–TO splitting is from Born charges and ε∞ found by perturbation theory with r²SCAN.", "The optical frequencies at Γ are without the shift of the longitudinal modes.", "The sums over the modes are given whether or not the crystal survives to each temperature, and leave out anharmonicity and thermal expansion.", "An instability between the calculated wavevectors could be missed, as could a weak one to a uniform strain.", "The Debye temperature is that of a Debye spectrum with the same mean frequency, and can lie far from the usual one, which rests on the sound waves.", "The dispersion's lines are in the reciprocal axes of the conventional cell, and run from Γ up to the wave that doubles the primitive cell. A point with * is interpolated, which is least sure for the lowest branches, and can make a real mode imaginary. At ζ = 0 the longitudinal modes have their shift for that direction.", "The remaining notes are on the crystal's structure and ground state.", "The gap in r²SCAN is typically 20 to 30% too narrow, by our tests."], "values": {"has_imaginary_modes": false, "highest_frequency_cm-1": 431, "optical_frequencies_at_gamma_cm-1": [80, 80, 128, 136, 136, 136, 163, 163, 213, 213, 240, 251, 251, 251, 254, 256, 256, 319, 335, 335, 359], "highest_longitudinal_frequency_at_gamma_cm-1": 431, "frequencies_at_zone_boundary_cm-1": {"Z": [48, 48, 57, 57, 83, 115, 129, 143, 143, 159, 159, 211, 211, 239, 252, 252, 257, 257, 263, 318, 332, 335, 335, 431], "M": [88, 88, 111, 111, 150, 150, 157, 157, 178, 178, 206, 206, 244, 244, 251, 251, 285, 285, 287, 287, 299, 299, 364, 364], "A": [91, 91, 111, 111, 151, 151, 159, 159, 175, 175, 206, 206, 250, 250, 255, 255, 270, 270, 288, 288, 303, 303, 364, 364], "X": [94, 94, 102, 102, 131, 131, 135, 135, 158, 158, 229, 229, 236, 236, 256, 256, 278, 278, 295, 295, 311, 311, 332, 332], "R": [95, 95, 104, 104, 124, 124, 133, 133, 151, 151, 229, 229, 236, 236, 252, 252, 295, 295, 298, 298, 306, 306, 328, 328]}, "dispersion_cm-1": {"(ζ, 0, 0)": {"ζ = 0": [0, 0, 0, 80, 82, 128, 136, 136, 136, 163, 163, 213, 240, 241, 251, 251, 251, 254, 256, 319, 335, 335, 346, 359], "ζ = 1/8*": [28, 32, 61, 86, 90, 127, 128, 136, 148, 160, 179, 215, 237, 240, 249, 251, 257, 258, 259, 316, 332, 332, 348, 352], "ζ = 1/4*": [54, 65, 95, 103, 119, 120, 129, 135, 152, 159, 209, 220, 229, 243, 248, 250, 264, 267, 270, 311, 324, 326, 338, 349], "ζ = 3/8*": [78, 89, 97, 117, 121, 123, 134, 144, 152, 159, 223, 227, 231, 240, 252, 256, 268, 280, 281, 309, 311, 319, 326, 343], "ζ = 1/2": [94, 94, 102, 102, 131, 131, 135, 135, 158, 158, 229, 229, 236, 236, 256, 256, 278, 278, 295, 295, 311, 311, 332, 332]}, "(ζ, ζ, 0)": {"ζ = 0": [0, 0, 0, 80, 82, 128, 136, 136, 136, 163, 163, 213, 240, 241, 251, 251, 251, 254, 256, 319, 335, 335, 346, 359], "ζ = 1/8*": [44, 53, 75, 87, 103, 123, 125, 143, 151, 173, 176, 218, 236, 246, 249, 254, 255, 261, 261, 313, 321, 336, 348, 349], "ζ = 1/4*": [81, 83, 106, 112, 122, 123, 139, 145, 163, 179, 208, 223, 234, 246, 251, 264, 267, 277, 280, 287, 302, 322, 351, 353], "ζ = 3/8*": [88, 89, 111, 121, 127, 142, 142, 169, 173, 173, 214, 229, 240, 245, 246, 255, 267, 281, 288, 296, 296, 306, 360, 360], "ζ = 1/2": [88, 88, 111, 111, 150, 150, 157, 157, 178, 178, 206, 206, 244, 244, 251, 251, 285, 285, 287, 287, 299, 299, 364, 364]}, "(0, 0, ζ)": {"ζ = 0": [0, 0, 0, 80, 80, 128, 136, 136, 153, 163, 163, 213, 213, 240, 251, 251, 254, 256, 256, 319, 332, 335, 335, 431], "ζ = 1/8*": [14, 14, 25, 77, 77, 128, 137, 137, 149, 163, 163, 212, 212, 240, 251, 251, 256, 256, 256, 319, 332, 335, 335, 431], "ζ = 1/4*": [27, 27, 49, 72, 72, 128, 139, 139, 139, 162, 162, 212, 212, 239, 252, 252, 257, 257, 259, 319, 332, 335, 335, 431], "ζ = 3/8*": [40, 40, 64, 64, 71, 125, 128, 142, 142, 160, 160, 211, 211, 239, 252, 252, 257, 257, 262, 318, 332, 335, 335, 431], "ζ = 1/2": [48, 48, 57, 57, 83, 115, 129, 143, 143, 159, 159, 211, 211, 239, 252, 252, 257, 257, 263, 318, 332, 335, 335, 431]}}, "density_of_states": {"bin_width_cm-1": 25, "percent_of_modes": [0, 1, 2, 8, 9, 11, 9, 2, 5, 14, 12, 9, 8, 6, 4, 0, 0, 0]}, "mean_frequency_cm-1": 212, "mean_frequency_by_element_cm-1": {"Ca": 185, "Zn": 141, "P": 254, "F": 270}, "debye_temperature_of_the_mean_frequency_K": 407, "widest_gap_cm-1": 0, "zero_point_energy_meV_per_atom": 39.5, "vibrational_free_energy_meV_per_atom": {"50 K": 39, "100 K": 37, "200 K": 22, "298 K": -2, "600 K": -118, "1000 K": -331}, "vibrational_entropy_J_per_K_mol_atoms": {"50 K": 2.0, "100 K": 7.8, "200 K": 19.4, "298 K": 28.1, "600 K": 44.6, "1000 K": 57.1}, "isochoric_heat_capacity_J_per_K_mol_atoms": {"50 K": 4.7, "100 K": 12.7, "200 K": 20.3, "298 K": 22.6, "600 K": 24.3, "1000 K": 24.7}, "isochoric_specific_heat_at_298_K_J_per_g_K": 0.582, "mean_on_site_force_constant_N_per_m": {"Ca": 91, "Zn": 92, "P": 126, "F": 87}, "rms_displacement_along_one_axis_at_298_K_Å": {"Ca": 0.096, "Zn": 0.099, "P": 0.089, "F": 0.097}, "rms_displacement_along_one_axis_at_0_K_Å": {"Ca": 0.052, "Zn": 0.047, "P": 0.05, "F": 0.061}, "rms_displacement_by_axis_at_298_K_Å": {"Ca": {"c": 0.099, "perpendicular to c": 0.095}, "Zn": {"c": 0.111, "perpendicular to c": 0.093}, "P": {"c": 0.09, "perpendicular to c": 0.088}, "F": {"c": 0.101, "perpendicular to c": 0.095}}}, "structure": {"origin_choice": 2, "cell": {"a": 3.893, "c": 8.638}, "sites": [["Ca", "2c", 0.25, 0.25, 0.3505], ["Zn", "2a", 0.75, 0.25, 0], ["P", "2c", 0.25, 0.25, 0.8267], ["F", "2b", 0.75, 0.25, 0.5]], "relaxed_in": "r²SCAN", "starting_structure": "a calculated one from the Alexandria database"}, "ground_state": {"method": "r²SCAN", "program": "dft", "energy_above_hull_meV_per_atom": 38, "magnetic_order": "none"}, "notes_on_the_results": {"notes": ["The zone's boundary is listed only where a wave doubles the cell. The softest mode there has 76% of its kinetic energy on Zn and 23% on P, and moves the atoms mostly perpendicular to c. Zn moves furthest.", "The spectrum has no gap wider than 6 cm⁻¹."]}, "run_times": {"this_property": ["r²SCAN single point, 9 runs (8 atoms, 256 k-points): 13 to 36 s each on 4 vCPUs (Intel Xeon), summing to 4.2 min.", "r²SCAN single point, 22 runs: from 10 s (16 atoms, 128 k-points) to 58 s (32 atoms, 64 k-points) on 16 vCPUs (Intel Xeon), summing to 9.6 min.", "r²SCAN DFPT permittivity and Born charges with their ground state (8 atoms, 100 k-points, 500-point k-mesh for the density and further k-points of its own for the field's response): 77 s on 4 vCPUs (Intel Xeon).", "phonopy, phonon spectrum and thermal properties from given force constants (8 atoms): 2 s on 4 vCPUs (AMD EPYC).", "phonopy, phonon density of states from given force constants (8 atoms): 1 s on 4 vCPUs (AMD EPYC).", "phonopy, phonon dispersion from given force constants (8 atoms): 1 s on 4 vCPUs (AMD EPYC).", "Together these used 2.9 vCPU-hours."]}}